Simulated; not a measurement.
{"formula": "Cu(C2SO4F3)2·4H2O", "space_group": "P-1", "property": "electric field gradients and quadrupole couplings", "method": {"name": "r²SCAN+U+rVV10 (U = 3 eV on Cu)", "program": "dft", "known_error": "In our tests on 74 crystals, none a known magnet or with a U, 83 quadrupole couplings lay typically 10% from the measured ones, but small ones can be far off, and in four salts with nearly degenerate d orbitals Fe's Mössbauer splittings were mostly 1.6 to 3 times too large."}, "notes": ["The gradients are for atoms at rest. Vzz is the tensor's principal value of largest size. A coupling is the size of eQVzz/h, for the isotope's tabulated quadrupole moment Q (Stone, IAEA, INDC(NDS)-0833, 2021). A site's number counts its element's sites in the structure's order.", "The gradients are those of the magnetic state, whose order, uneven filling of the orbitals or slight distortion can give a site a gradient or an asymmetry that the structure's symmetry forbids. Where it makes a site's atoms differ, the largest is given. An NQR line leaves out the hyperfine field of that order, which would split it.", "Our tests had no ²H. Where water or a CH₃, NH₃ or NH₄ group turns, a measured coupling is an average, and can be far smaller.", "The remaining notes are on the crystal's structure and ground state.", "In our tests on ten oxides and oxychlorides of divalent Cu, the gap in r²SCAN with a U missed measured ones by 0.4 eV on average, and was from 1.0 too narrow to 0.4 too wide.", "r²SCAN+U+rVV10 can choose the wrong magnetic order, or give one to a crystal that really has none."], "caution": "Some of these results are doubtful; see the notes after them.", "structure": {"cell": {"a": 5.287, "b": 5.904, "c": 11.087, "alpha": 88.85, "beta": 84.55, "gamma": 88.14}, "sites": [["Cu", "1a", 0, 0, 0], ["H", "2i", 0.2196, 0.2445, 0.1706], ["H", "2i", 0.297, 0.0141, 0.231], ["H", "2i", 0.2776, 0.6708, 1.0036], ["H", "2i", 0.4232, 0.8411, 0.9063], ["C", "2i", 0.0639, 0.3796, 0.8376], ["C", "2i", 0.2101, 0.4528, 0.7161], ["S", "2i", 0.204, 0.2069, 0.6137], ["O", "2i", 0.0548, 0.8506, 0.3895], ["O", "2i", 0.1468, 0.5299, 0.1345], ["O", "2i", 0.1772, 0.2197, 0.8893], ["O", "2i", 0.2565, 0.7767, 0.9355], ["O", "2i", 0.2854, 0.0899, 0.1534], ["O", "2i", 0.3989, 0.0445, 0.6354], ["F", "2i", 0.0971, 0.6302, 0.6641], ["F", "2i", 0.288, 0.3335, 0.4917], ["F", "2i", 0.4536, 0.4961, 0.7256]], "relaxed_in": "r²SCAN+U+rVV10 (U = 3 eV on Cu)", "starting_structure": "a measured one from the Crystallography Open Database"}, "values": {"sites": {"Cu": {"Vzz_1e21_V_per_m2": -18.5, "asymmetry": 0.05, "Vzz_axis": "at 88° to its shortest bond (to O)", "isotope": "63Cu", "quadrupole_coupling_size_MHz": 98.6, "highest_NQR_line_MHz": 49.3}, "H1": {"Vzz_1e21_V_per_m2": 3.39, "asymmetry": 0.11, "isotope": "2H", "quadrupole_coupling_size_MHz": 0.234, "highest_NQR_line_MHz": 0.182}, "H2": {"Vzz_1e21_V_per_m2": 4.11, "asymmetry": 0.1, "isotope": "2H", "quadrupole_coupling_size_MHz": 0.284, "highest_NQR_line_MHz": 0.22}, "H3": {"Vzz_1e21_V_per_m2": 3.31, "asymmetry": 0.1, "isotope": "2H", "quadrupole_coupling_size_MHz": 0.228, "highest_NQR_line_MHz": 0.177}, "H4": {"Vzz_1e21_V_per_m2": 2.85, "asymmetry": 0.12, "isotope": "2H", "quadrupole_coupling_size_MHz": 0.197, "highest_NQR_line_MHz": 0.153}, "C1": {"Vzz_1e21_V_per_m2": 3.18, "asymmetry": 0.11}, "C2": {"Vzz_1e21_V_per_m2": -3.84, "asymmetry": 0.68}, "S": {"Vzz_1e21_V_per_m2": 11.1, "asymmetry": 0.08, "isotope": "33S", "quadrupole_coupling_size_MHz": 18.6, "highest_NQR_line_MHz": 9.3}, "O1": {"Vzz_1e21_V_per_m2": 11.0, "asymmetry": 0.22, "isotope": "17O", "quadrupole_coupling_size_MHz": 6.82, "highest_NQR_line_MHz": 2.03}, "O2": {"Vzz_1e21_V_per_m2": -12.2, "asymmetry": 0.46, "isotope": "17O", "quadrupole_coupling_size_MHz": 7.52, "highest_NQR_line_MHz": 2.17}, "O3": {"Vzz_1e21_V_per_m2": -10.8, "asymmetry": 0.88, "isotope": "17O", "quadrupole_coupling_size_MHz": 6.68, "highest_NQR_line_MHz": 1.8}, "O4": {"Vzz_1e21_V_per_m2": -11.4, "asymmetry": 0.73, "isotope": "17O", "quadrupole_coupling_size_MHz": 7.08, "highest_NQR_line_MHz": 1.96}, "O5": {"Vzz_1e21_V_per_m2": -13.0, "asymmetry": 0.89, "isotope": "17O", "quadrupole_coupling_size_MHz": 8.03, "highest_NQR_line_MHz": 2.16}, "O6": {"Vzz_1e21_V_per_m2": 11.0, "asymmetry": 0.21, "isotope": "17O", "quadrupole_coupling_size_MHz": 6.79, "highest_NQR_line_MHz": 2.02}, "F1": {"Vzz_1e21_V_per_m2": 28.1, "asymmetry": 0.07}, "F2": {"Vzz_1e21_V_per_m2": 23.1, "asymmetry": 0.14}, "F3": {"Vzz_1e21_V_per_m2": 28.7, "asymmetry": 0.07}}}, "ground_state": {"method": "r²SCAN+U+rVV10", "program": "dft", "energy_above_hull_meV_per_atom": 184, "magnetic_order": "ferromagnetic", "kind_of_order_is_decided_in_this_method": false}, "notes_on_the_results": {"notes": ["By Löwdin's projections, Cu's d orbitals hold 9.23 electrons, and dxy + dx²−y² − (dxz + dyz)/2 − dz² is −0.70, with z along the axis of Vzz. These counts move charge from anions to cations, so they compare only between sites with like neighbours, and to about 0.03 electron. A positive imbalance makes Vzz more positive, but uneven p orbitals, which aren't counted, often outweigh it.", "Where the asymmetry is near 1, Vzz's sign and axis say little.", "The remaining notes are on the crystal's structure and ground state.", "Its volume ends 10% smaller and its cell's b ends 6% shorter than in the measured structure from which it began. The calculation leaves out thermal and zero-point expansion.", "The magnetic order is undecided, since the lowest states are too close to rank with confidence.", "The gap depends on the order: in r²SCAN+U+rVV10 and on the same k-points, another state, with opposed spins and no net moment, has a gap that is 0.07 eV wider.", "The electrons with a U may settle in several states, and this is the lowest that a search found in this cell."]}, "run_times": {"this_property": ["r²SCAN+U+rVV10 single point with electric field gradients (33 atoms, 128 k-points, spin-polarised): 1.8 min on 16 vCPUs (Intel Xeon).", "r²SCAN+U+rVV10 single point (33 atoms, 128 k-points, spin-polarised): 3.6 min on 16 vCPUs (Intel Xeon).", "Together these used 87 vCPU-minutes."]}}